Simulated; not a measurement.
{"formula": "Li2FeF5", "space_group": "Cmcm", "property": "band gap", "method": {"name": "HSE06, without phonons or spin–orbit coupling", "program": "dft", "known_error": "In our tests on 44 magnetic insulators of 3d metals, HSE06 missed the measured gap, mostly an edge of absorption, by 0.7 eV on average, and was usually too wide."}, "notes": ["Whether the gap is direct is judged in the zone of the magnetic cell, which is twice as large as the crystal's primitive cell and folds its bands.", "Excitations within a partly filled d shell can absorb light far below this gap.", "The remaining notes are on the crystal's structure and ground state.", "r²SCAN+U can choose the wrong magnetic order, or give one to a crystal that really has none."], "structure": {"cell": {"a": 3.822, "b": 9.754, "c": 9.962}, "sites": [["Li", "8f", 0, 0.1339, 0.0543], ["Fe", "4c", 0, 0.812, 0.25], ["F", "4c", 0, 0.2742, 0.25], ["F", "8f", 0, 0.0474, 0.6192], ["F", "8f", 0, 0.3097, 0.5929]], "relaxed_in": "r²SCAN+U (U = 2.5 eV on Fe)", "starting_structure": "a calculated one from the Alexandria database"}, "values": {"band_gap_eV": 5.09, "gap_type": "indirect, but nearly direct", "least_direct_gap_eV": 5.1, "sizes_of_the_largest_moments_within_atomic_spheres_μB": {"Fe": 4.08, "F": 0.11}}, "ground_state": {"method": "r²SCAN+U", "program": "dft", "energy_above_hull_meV_per_atom": 29, "band_gap_eV": 3.73, "magnetic_order": "antiferromagnetic"}, "notes_on_the_results": {"notes": ["The remaining notes are on the crystal's structure and ground state.", "Another structure of this formula, one from the Materials Project in space group C2/c, lies 22 meV per atom below the crystal."]}, "run_times": {"this_property": ["HSE06 single point with band energies (32 atoms, 12 k-points, bands at 6 k-points, spin-polarised): 60 s on 16 vCPUs (Intel Xeon)."]}}